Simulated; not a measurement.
{"material": "amorphous Hf₀.₆Sm₀.₄O₁.₈ on GaN", "family": "amorphous insulators on GaN and silicon carbide", "design": {"channel": "GaN", "host": "Hf", "guest": "Sm", "share": 0.4, "nitrogen": 0}, "what": "one periodic stack of amorphous Hf₀.₆Sm₀.₄O₁.₈ and GaN(0001), with two interfaces", "formula": "Ga120Hf21Sm14H18N120O72", "method": "Quenched from the melt with the learned potential PET-MAD, and partly relaxed in r²SCAN (our DFT code) with the channel's inner planes held. The barriers use this stack's line-up, HSE06 edges for the channel, and dielectric-dependent PBE0 edges for the vibrating glass. The channel is two mirrored halves, whose backs are capped with hydrogen and face each other across a gap.", "check_against_measurements": {"summary": "Barriers for holes were compared with 18 photoemission values from three groups, mostly of simple oxides on GaN. A change of insulator within one group's values was 0.63 eV off, against 1.03 eV for predicting no change, but among the metal oxides alone it was hardly better than predicting no change. Barriers for electrons failed the same check (1.6 eV off, no better than no change), and oxynitrides, the interface's own dipole and the other properties are unchecked.", "properties": {"barrier for holes": {"bar": "missed, with an error in a change of 0.63 eV, where 0.5 was allowed and predicting no change gives 1.03", "least_change_taken_as_resolved": "0.65 eV"}}, "failed": {"barrier for electrons": "an error in a change of 1.63 eV, against a bar of 0.50 and 1.60 for predicting no change"}}, "caveats": ["The learned potential treated Sm as Y. DFT has Sm with its 4f shell in the core, so the edges leave out any 4f levels.", "The hybrid's gaps of these glasses can miss those of real films by about 2 eV either way. Silica's is 9.9 eV against a measured 8.9 (Afanas'ev and Stesmans, 2000), and MgO's barriers on GaN are 2.3 eV for holes and 0.1 for electrons, against a measured 1.2 and 2.8 (Supardan and colleagues, 2019)."], "caution": "Some of these results are doubtful; see the notes after them.", "against_photoemission": "This very pair wasn't compared. In the check's HfO₂ on GaN, the barrier for holes is 0.31 eV above the median of 2 series of measurements (whose values span 1.3 eV). This design may miss by another amount.", "quench_ps": 13.8, "barriers_ev": {"electrons": 1.365, "holes": 1.448}, "r2scan_gap_at_one_k_point_ev": 2.247, "largest_force_left_ev_angstrom": 0.131, "structure_from_learned_potential": {"lattice_angstrom": [[9.567, 5.524, 0.0], [-9.567, 5.524, 0.0], [0.0, 0.0, 44.944]], "sites_fractional": [["Ga", 0.9962, 0.5036, 0.623], ["Ga", 0.1682, 0.8385, 0.6225], ["Ga", 0.9979, 0.0048, 0.624], ["Ga", 0.1642, 0.3378, 0.6242], ["Ga", 0.3323, 0.6718, 0.6258], ["Ga", 0.3316, 0.1746, 0.6215], ["Ga", 0.5002, 0.5079, 0.6249], ["Ga", 0.6626, 0.8369, 0.6255], ["Ga", 0.501, 0.0058, 0.6224], ["Ga", 0.667, 0.3388, 0.624], ["Ga", 0.8304, 0.6685, 0.6228], ["Ga", 0.8356, 0.1698, 0.6231], ["N", 0.1672, 0.671, 0.61], ["N", 0.3338, 0.0076, 0.6091], ["N", 0.1634, 0.1712, 0.6095], ["N", 0.3326, 0.5048, 0.6107], ["N", 0.4961, 0.8364, 0.61], ["N", 0.5003, 0.3409, 0.6101], ["N", 0.664, 0.6714, 0.61], ["N", 0.8297, 0.9998, 0.6099], ["N", 0.6692, 0.1721, 0.6097], ["N", 0.8313, 0.5031, 0.6088], ["N", 0.9998, 0.8379, 0.61], ["N", 0.9996, 0.3372, 0.6093], ["Ga", 0.1674, 0.667, 0.5666], ["Ga", 0.3335, 0.0008, 0.5659], ["Ga", 0.1657, 0.1672, 0.5662], ["Ga", 0.3335, 0.5008, 0.567], ["Ga", 0.4993, 0.8329, 0.5667], ["Ga", 0.5008, 0.3351, 0.5665], ["Ga", 0.6659, 0.6673, 0.5667], ["Ga", 0.8324, 0.9993, 0.5666], ["Ga", 0.6674, 0.1676, 0.5664], ["Ga", 0.8332, 0.5002, 0.566], ["Ga", 0.9999, 0.834, 0.5665], ["Ga", 0.0001, 0.3337, 0.5662], ["N", 0.0, 0.5, 0.5522], ["N", 0.1667, 0.8333, 0.5522], ["N", 0.0, 0.0, 0.5522], ["N", 0.1667, 0.3333, 0.5522], ["N", 0.3333, 0.6667, 0.5522], ["N", 0.3333, 0.1667, 0.5522], ["N", 0.5, 0.5, 0.5522], ["N", 0.6667, 0.8333, 0.5522], ["N", 0.5, 0.0, 0.5522], ["N", 0.6667, 0.3333, 0.5522], ["N", 0.8333, 0.6667, 0.5522], ["N", 0.8333, 0.1667, 0.5522], ["Ga", 0.0, 0.5, 0.5087], ["Ga", 0.1667, 0.8333, 0.5087], ["Ga", 0.0, 0.0, 0.5087], ["Ga", 0.1667, 0.3333, 0.5087], ["Ga", 0.3333, 0.6667, 0.5087], ["Ga", 0.3333, 0.1667, 0.5087], ["Ga", 0.5, 0.5, 0.5087], ["Ga", 0.6667, 0.8333, 0.5087], ["Ga", 0.5, 0.0, 0.5087], ["Ga", 0.6667, 0.3333, 0.5087], ["Ga", 0.8333, 0.6667, 0.5087], ["Ga", 0.8333, 0.1667, 0.5087], ["N", 0.1667, 0.6667, 0.4945], ["N", 0.3333, 1.0, 0.4945], ["N", 0.1667, 0.1667, 0.4945], ["N", 0.3333, 0.5, 0.4945], ["N", 0.5, 0.8333, 0.4945], ["N", 0.5, 0.3333, 0.4945], ["N", 0.6667, 0.6667, 0.4945], ["N", 0.8333, 1.0, 0.4945], ["N", 0.6667, 0.1667, 0.4945], ["N", 0.8333, 0.5, 0.4945], ["N", 0.0, 0.8333, 0.4945], ["N", 1.0, 0.3333, 0.4945], ["Ga", 0.1667, 0.6667, 0.4509], ["Ga", 0.3333, 1.0, 0.4509], ["Ga", 0.1667, 0.1667, 0.4509], ["Ga", 0.3333, 0.5, 0.4509], ["Ga", 0.5, 0.8333, 0.4509], ["Ga", 0.5, 0.3333, 0.4509], ["Ga", 0.6667, 0.6667, 0.4509], ["Ga", 0.8333, 1.0, 0.4509], ["Ga", 0.6667, 0.1667, 0.4509], ["Ga", 0.8333, 0.5, 0.4509], ["Ga", 0.0, 0.8333, 0.4509], ["Ga", 1.0, 0.3333, 0.4509], ["N", 0.0, 0.5, 0.4367], ["N", 0.1667, 0.8333, 0.4367], ["N", 0.0, 0.0, 0.4367], ["N", 0.1667, 0.3333, 0.4367], ["N", 0.3333, 0.6667, 0.4367], ["N", 0.3333, 0.1667, 0.4367], ["N", 0.5, 0.5, 0.4367], ["N", 0.6667, 0.8333, 0.4367], ["N", 0.5, 0.0, 0.4367], ["N", 0.6667, 0.3333, 0.4367], ["N", 0.8333, 0.6667, 0.4367], ["N", 0.8333, 0.1667, 0.4367], ["Ga", 0.0, 0.5, 0.3931], ["Ga", 0.1667, 0.8333, 0.3931], ["Ga", 0.0, 0.0, 0.3931], ["Ga", 0.1667, 0.3333, 0.3931], ["Ga", 0.3333, 0.6667, 0.3931], ["Ga", 0.3333, 0.1667, 0.3931], ["Ga", 0.5, 0.5, 0.3931], ["Ga", 0.6667, 0.8333, 0.3931], ["Ga", 0.5, 0.0, 0.3931], ["Ga", 0.6667, 0.3333, 0.3931], ["Ga", 0.8333, 0.6667, 0.3931], ["Ga", 0.8333, 0.1667, 0.3931], ["N", 0.1667, 0.6667, 0.3789], ["N", 0.3333, 1.0, 0.3789], ["N", 0.1667, 0.1667, 0.3789], ["N", 0.3333, 0.5, 0.3789], ["N", 0.5, 0.8333, 0.3789], ["N", 0.5, 0.3333, 0.3789], ["N", 0.6667, 0.6667, 0.3789], ["N", 0.8333, 1.0, 0.3789], ["N", 0.6667, 0.1667, 0.3789], ["N", 0.8333, 0.5, 0.3789], ["N", 0.0, 0.8333, 0.3789], ["N", 1.0, 0.3333, 0.3789], ["H", 0.3333, 1.0, 0.3562], ["H", 0.1667, 0.1667, 0.3562], ["H", 0.3333, 0.5, 0.3562], ["H", 0.5, 0.8333, 0.3562], ["H", 0.6667, 0.6667, 0.3562], ["H", 0.6667, 0.1667, 0.3562], ["H", 0.8333, 0.5, 0.3562], ["H", 0.0, 0.8333, 0.3562], ["H", 1.0, 0.3333, 0.3562], ["Ga", 0.0051, 0.498, 0.9989], ["Ga", 0.1658, 0.8322, 0.003], ["Ga", 0.9986, 0.998, 0.999], ["Ga", 0.1662, 0.3245, 0.9996], ["Ga", 0.3317, 0.6655, 0.0008], ["Ga", 0.3371, 0.1616, 0.9984], ["Ga", 0.5001, 0.499, 0.999], ["Ga", 0.665, 0.8308, 0.9979], ["Ga", 0.497, 0.9938, 0.001], ["Ga", 0.672, 0.335, 0.0008], ["Ga", 0.8323, 0.6635, 0.0027], ["Ga", 0.8368, 0.1683, 0.999], ["N", 0.1667, 0.6647, 0.0152], ["N", 0.3343, 0.9982, 0.0156], ["N", 0.1688, 0.1595, 0.014], ["N", 0.3329, 0.4969, 0.013], ["N", 0.5008, 0.8299, 0.0146], ["N", 0.5026, 0.3343, 0.0134], ["N", 0.6635, 0.6651, 0.0141], ["N", 0.8315, 0.9988, 0.0134], ["N", 0.6671, 0.1644, 0.0132], ["N", 0.8388, 0.4984, 0.0149], ["N", 0.9979, 0.8325, 0.0151], ["N", 0.002, 0.3298, 0.0145], ["Ga", 0.1664, 0.6658, 0.0581], ["Ga", 0.3338, 0.0006, 0.0582], ["Ga", 0.167, 0.1653, 0.0572], ["Ga", 0.3333, 0.4993, 0.0572], ["Ga", 0.5006, 0.8329, 0.0577], ["Ga", 0.5, 0.3335, 0.0572], ["Ga", 0.6655, 0.6668, 0.0576], ["Ga", 0.833, 0.9998, 0.057], ["Ga", 0.6672, 0.1663, 0.0573], ["Ga", 0.8347, 0.4996, 0.058], ["Ga", 0.9999, 0.8341, 0.0581], ["Ga", 0.0003, 0.3328, 0.0575], ["N", 0.0, 0.5, 0.072], ["N", 0.1667, 0.8333, 0.072], ["N", 0.0, 0.0, 0.072], ["N", 0.1667, 0.3333, 0.072], ["N", 0.3333, 0.6667, 0.072], ["N", 0.3333, 0.1667, 0.072], ["N", 0.5, 0.5, 0.072], ["N", 0.6667, 0.8333, 0.072], ["N", 0.5, 0.0, 0.072], ["N", 0.6667, 0.3333, 0.072], ["N", 0.8333, 0.6667, 0.072], ["N", 0.8333, 0.1667, 0.072], ["Ga", 0.0, 0.5, 0.1156], ["Ga", 0.1667, 0.8333, 0.1156], ["Ga", 0.0, 0.0, 0.1156], ["Ga", 0.1667, 0.3333, 0.1156], ["Ga", 0.3333, 0.6667, 0.1156], ["Ga", 0.3333, 0.1667, 0.1156], ["Ga", 0.5, 0.5, 0.1156], ["Ga", 0.6667, 0.8333, 0.1156], ["Ga", 0.5, 0.0, 0.1156], ["Ga", 0.6667, 0.3333, 0.1156], ["Ga", 0.8333, 0.6667, 0.1156], ["Ga", 0.8333, 0.1667, 0.1156], ["N", 0.1667, 0.6667, 0.1298], ["N", 0.3333, 1.0, 0.1298], ["N", 0.1667, 0.1667, 0.1298], ["N", 0.3333, 0.5, 0.1298], ["N", 0.5, 0.8333, 0.1298], ["N", 0.5, 0.3333, 0.1298], ["N", 0.6667, 0.6667, 0.1298], ["N", 0.8333, 1.0, 0.1298], ["N", 0.6667, 0.1667, 0.1298], ["N", 0.8333, 0.5, 0.1298], ["N", 0.0, 0.8333, 0.1298], ["N", 1.0, 0.3333, 0.1298], ["Ga", 0.1667, 0.6667, 0.1734], ["Ga", 0.3333, 1.0, 0.1734], ["Ga", 0.1667, 0.1667, 0.1734], ["Ga", 0.3333, 0.5, 0.1734], ["Ga", 0.5, 0.8333, 0.1734], ["Ga", 0.5, 0.3333, 0.1734], ["Ga", 0.6667, 0.6667, 0.1734], ["Ga", 0.8333, 1.0, 0.1734], ["Ga", 0.6667, 0.1667, 0.1734], ["Ga", 0.8333, 0.5, 0.1734], ["Ga", 0.0, 0.8333, 0.1734], ["Ga", 1.0, 0.3333, 0.1734], ["N", 0.0, 0.5, 0.1876], ["N", 0.1667, 0.8333, 0.1876], ["N", 0.0, 0.0, 0.1876], ["N", 0.1667, 0.3333, 0.1876], ["N", 0.3333, 0.6667, 0.1876], ["N", 0.3333, 0.1667, 0.1876], ["N", 0.5, 0.5, 0.1876], ["N", 0.6667, 0.8333, 0.1876], ["N", 0.5, 0.0, 0.1876], ["N", 0.6667, 0.3333, 0.1876], ["N", 0.8333, 0.6667, 0.1876], ["N", 0.8333, 0.1667, 0.1876], ["Ga", 0.0, 0.5, 0.2311], ["Ga", 0.1667, 0.8333, 0.2311], ["Ga", 0.0, 0.0, 0.2311], ["Ga", 0.1667, 0.3333, 0.2311], ["Ga", 0.3333, 0.6667, 0.2311], ["Ga", 0.3333, 0.1667, 0.2311], ["Ga", 0.5, 0.5, 0.2311], ["Ga", 0.6667, 0.8333, 0.2311], ["Ga", 0.5, 0.0, 0.2311], ["Ga", 0.6667, 0.3333, 0.2311], ["Ga", 0.8333, 0.6667, 0.2311], ["Ga", 0.8333, 0.1667, 0.2311], ["N", 0.1667, 0.6667, 0.2454], ["N", 0.3333, 1.0, 0.2454], ["N", 0.1667, 0.1667, 0.2454], ["N", 0.3333, 0.5, 0.2454], ["N", 0.5, 0.8333, 0.2454], ["N", 0.5, 0.3333, 0.2454], ["N", 0.6667, 0.6667, 0.2454], ["N", 0.8333, 1.0, 0.2454], ["N", 0.6667, 0.1667, 0.2454], ["N", 0.8333, 0.5, 0.2454], ["N", 0.0, 0.8333, 0.2454], ["N", 1.0, 0.3333, 0.2454], ["H", 0.3333, 1.0, 0.2681], ["H", 0.1667, 0.1667, 0.2681], ["H", 0.3333, 0.5, 0.2681], ["H", 0.5, 0.8333, 0.2681], ["H", 0.6667, 0.6667, 0.2681], ["H", 0.6667, 0.1667, 0.2681], ["H", 0.8333, 0.5, 0.2681], ["H", 0.0, 0.8333, 0.2681], ["H", 1.0, 0.3333, 0.2681], ["O", 0.961, 0.399, 0.8985], ["Hf", 0.3074, 0.8346, 0.9353], ["O", 0.4103, 0.6467, 0.8175], ["Hf", 0.8196, 0.9356, 0.8146], ["O", 0.9363, 0.9475, 0.7223], ["O", 0.5064, 0.5071, 0.9545], ["O", 0.6668, 0.8057, 0.7744], ["Hf", 0.9556, 0.1292, 0.6956], ["O", 0.4789, 0.3452, 0.7171], ["O", 0.1066, 0.1993, 0.7753], ["Sm", 0.993, 0.8278, 0.6885], ["O", 0.9705, 0.1348, 0.8358], ["O", 0.6589, 0.6905, 0.7171], ["O", 0.6702, 0.0153, 0.9064], ["O", 0.4761, 0.9783, 0.9602], ["O", 0.3122, 0.4986, 0.7148], ["O", 0.2263, 0.0418, 0.8274], ["Hf", 0.7339, 0.5045, 0.8078], ["O", 0.4937, 0.5122, 0.6677], ["Hf", 0.3423, 0.0347, 0.6844], ["Hf", 0.1399, 0.5113, 0.6898], ["Hf", 0.0082, 0.0591, 0.8747], ["O", 0.6268, 0.8279, 0.6654], ["O", 0.5152, 0.4009, 0.8105], ["O", 0.845, 0.1648, 0.6642], ["Sm", 0.7504, 0.7085, 0.8685], ["O", 0.4114, 0.996, 0.9049], ["Sm", 0.989, 0.5788, 0.8781], ["Hf", 0.1159, 0.0505, 0.7489], ["O", 0.3692, 0.7371, 0.9046], ["Hf", 0.8148, 0.9975, 0.9342], ["Hf", 0.671, 0.4896, 0.9356], ["O", 0.775, 0.0769, 0.7204], ["O", 0.7559, 0.3705, 0.7265], ["O", 0.3123, 0.1262, 0.7678], ["Sm", 0.9796, 0.8036, 0.9346], ["Hf", 0.7998, 0.7375, 0.7516], ["O", 0.7711, 0.3606, 0.7889], ["O", 0.9387, 0.8831, 0.8438], ["O", 0.85, 0.1751, 0.9566], ["O", 0.0888, 0.4985, 0.8339], ["O", 0.4981, 0.03, 0.6631], ["Sm", 0.0648, 0.833, 0.8107], ["O", 0.9822, 0.1614, 0.9076], ["O", 0.7988, 0.0785, 0.7897], ["O", 0.0327, 0.4844, 0.9596], ["Sm", 0.6879, 0.5083, 0.6959], ["O", 0.0018, 0.5067, 0.6632], ["O", 0.9118, 0.6419, 0.7808], ["O", 0.0206, 0.328, 0.7139], ["Sm", 0.5786, 0.1562, 0.9307], ["O", 0.4846, 0.8248, 0.729], ["Hf", 0.9299, 0.511, 0.7498], ["O", 0.5316, 0.3281, 0.911], ["O", 0.8181, 0.6101, 0.9047], ["O", 0.5344, 0.04, 0.7692], ["O", 0.3663, 0.1629, 0.9585], ["Sm", 0.2664, 0.9523, 0.8696], ["O", 0.1287, 0.7522, 0.8465], ["O", 0.4032, 0.8625, 0.8494], ["Hf", 0.4249, 0.6157, 0.9286], ["O", 0.6917, 0.889, 0.8484], ["Sm", 0.6898, 0.1901, 0.691], ["O", 0.5703, 0.6944, 0.8941], ["O", 0.3277, 0.1868, 0.6642], ["O", 0.1582, 0.829, 0.9622], ["O", 0.6912, 0.3488, 0.9592], ["Sm", 0.5474, 0.2542, 0.7545], ["Sm", 0.9364, 0.3025, 0.8117], ["O", 0.1843, 0.8659, 0.6637], ["O", 0.6541, 0.5446, 0.7653], ["O", 0.1633, 0.2063, 0.7184], ["O", 0.1649, 0.3402, 0.6657], ["Hf", 0.2566, 0.6888, 0.825], ["O", 0.8258, 0.6677, 0.6632], ["O", 0.8217, 0.5518, 0.8466], ["O", 0.3382, 0.684, 0.9595], ["O", 0.0363, 0.42, 0.7712], ["O", 0.194, 0.9462, 0.7207], ["O", 0.1646, 0.2945, 0.9597], ["O", 0.3394, 0.4423, 0.7747], ["Hf", 0.1668, 0.372, 0.7498], ["O", 0.8167, 0.6485, 0.9623], ["O", 0.2249, 0.7763, 0.789], ["O", 0.6609, 0.8351, 0.9566], ["Hf", 0.337, 0.3491, 0.6912], ["O", 0.1346, 0.7857, 0.905], ["Sm", 0.3356, 0.887, 0.749], ["Hf", 0.0409, 0.3502, 0.9322], ["Hf", 0.5054, 0.7068, 0.696], ["O", 0.705, 0.6814, 0.818], ["O", 0.9676, 0.975, 0.9581], ["Hf", 0.6627, 0.9772, 0.7558], ["O", 0.6685, 0.3436, 0.6646], ["O", 0.996, 0.0125, 0.6653], ["O", 0.2639, 0.4452, 0.9141], ["O", 0.3243, 0.6573, 0.6679], ["O", 0.9578, 0.9084, 0.7787], ["O", 0.1944, 0.1019, 0.8884], ["O", 0.8756, 0.8922, 0.9011], ["Hf", 0.542, 0.8635, 0.8789], ["Hf", 0.5195, 0.5929, 0.7929], ["O", 0.1109, 0.6068, 0.7254], ["Sm", 0.2894, 0.2371, 0.8061], ["Sm", 0.3019, 0.2591, 0.9268], ["O", 0.8874, 0.6574, 0.7236], ["O", 0.4822, 0.0955, 0.7175]]}, "structure_after_r2scan": {"lattice_angstrom": [[9.567, 5.524, 0.0], [-9.567, 5.524, 0.0], [0.0, 0.0, 44.944]], "sites_fractional": [["Ga", 0.9981, 0.5023, 0.6234], ["Ga", 0.1692, 0.8368, 0.6235], ["Ga", 0.9992, 0.0038, 0.6245], ["Ga", 0.1652, 0.335, 0.6242], ["Ga", 0.3351, 0.6698, 0.6256], ["Ga", 0.3318, 0.1708, 0.6216], ["Ga", 0.5014, 0.5042, 0.6251], ["Ga", 0.6651, 0.8349, 0.6257], ["Ga", 0.4993, 0.0027, 0.6225], ["Ga", 0.6683, 0.3349, 0.6234], ["Ga", 0.8306, 0.6655, 0.623], ["Ga", 0.8374, 0.1674, 0.6235], ["N", 0.1693, 0.6702, 0.6104], ["N", 0.3331, 0.0045, 0.6089], ["N", 0.1645, 0.1694, 0.6095], ["N", 0.334, 0.5021, 0.6108], ["N", 0.4987, 0.8349, 0.6103], ["N", 0.5009, 0.3377, 0.6101], ["N", 0.6644, 0.6687, 0.6101], ["N", 0.8314, 0.9982, 0.6099], ["N", 0.6697, 0.1677, 0.6098], ["N", 0.8332, 0.5011, 0.6088], ["N", 0.0007, 0.8361, 0.6106], ["N", 0.0009, 0.3358, 0.6096], ["Ga", 0.1676, 0.6672, 0.5668], ["Ga", 0.3332, 0.0003, 0.5658], ["Ga", 0.1657, 0.167, 0.5662], ["Ga", 0.3336, 0.5004, 0.567], ["Ga", 0.4998, 0.833, 0.5668], ["Ga", 0.5007, 0.3348, 0.5665], ["Ga", 0.666, 0.667, 0.5667], ["Ga", 0.8326, 0.9992, 0.5667], ["Ga", 0.6675, 0.1669, 0.5664], ["Ga", 0.8336, 0.5002, 0.5661], ["Ga", 0.0001, 0.8339, 0.5668], ["Ga", 0.0002, 0.3336, 0.5664], ["N", 0.0, 0.5, 0.5522], ["N", 0.1667, 0.8333, 0.5522], ["N", 0.0, 0.0, 0.5522], ["N", 0.1667, 0.3333, 0.5522], ["N", 0.3333, 0.6667, 0.5522], ["N", 0.3333, 0.1667, 0.5522], ["N", 0.5, 0.5, 0.5522], ["N", 0.6667, 0.8333, 0.5522], ["N", 0.5, 0.0, 0.5522], ["N", 0.6667, 0.3333, 0.5522], ["N", 0.8333, 0.6667, 0.5522], ["N", 0.8333, 0.1667, 0.5522], ["Ga", 0.0, 0.5, 0.5087], ["Ga", 0.1667, 0.8333, 0.5087], ["Ga", 0.0, 0.0, 0.5087], ["Ga", 0.1667, 0.3333, 0.5087], ["Ga", 0.3333, 0.6667, 0.5087], ["Ga", 0.3333, 0.1667, 0.5087], ["Ga", 0.5, 0.5, 0.5087], ["Ga", 0.6667, 0.8333, 0.5087], ["Ga", 0.5, 0.0, 0.5087], ["Ga", 0.6667, 0.3333, 0.5087], ["Ga", 0.8333, 0.6667, 0.5087], ["Ga", 0.8333, 0.1667, 0.5087], ["N", 0.1667, 0.6667, 0.4945], ["N", 0.3333, 1.0, 0.4945], ["N", 0.1667, 0.1667, 0.4945], ["N", 0.3333, 0.5, 0.4945], ["N", 0.5, 0.8333, 0.4945], ["N", 0.5, 0.3333, 0.4945], ["N", 0.6667, 0.6667, 0.4945], ["N", 0.8333, 1.0, 0.4945], ["N", 0.6667, 0.1667, 0.4945], ["N", 0.8333, 0.5, 0.4945], ["N", 0.0, 0.8333, 0.4945], ["N", 1.0, 0.3333, 0.4945], ["Ga", 0.1667, 0.6667, 0.4509], ["Ga", 0.3333, 1.0, 0.4509], ["Ga", 0.1667, 0.1667, 0.4509], ["Ga", 0.3333, 0.5, 0.4509], ["Ga", 0.5, 0.8333, 0.4509], ["Ga", 0.5, 0.3333, 0.4509], ["Ga", 0.6667, 0.6667, 0.4509], ["Ga", 0.8333, 1.0, 0.4509], ["Ga", 0.6667, 0.1667, 0.4509], ["Ga", 0.8333, 0.5, 0.4509], ["Ga", 0.0, 0.8333, 0.4509], ["Ga", 1.0, 0.3333, 0.4509], ["N", 0.0, 0.5, 0.4367], ["N", 0.1667, 0.8333, 0.4367], ["N", 0.0, 0.0, 0.4367], ["N", 0.1667, 0.3333, 0.4367], ["N", 0.3333, 0.6667, 0.4367], ["N", 0.3333, 0.1667, 0.4367], ["N", 0.5, 0.5, 0.4367], ["N", 0.6667, 0.8333, 0.4367], ["N", 0.5, 0.0, 0.4367], ["N", 0.6667, 0.3333, 0.4367], ["N", 0.8333, 0.6667, 0.4367], ["N", 0.8333, 0.1667, 0.4367], ["Ga", 0.0, 0.5, 0.3931], ["Ga", 0.1667, 0.8333, 0.3931], ["Ga", 0.0, 0.0, 0.3931], ["Ga", 0.1667, 0.3333, 0.3931], ["Ga", 0.3333, 0.6667, 0.3931], ["Ga", 0.3333, 0.1667, 0.3931], ["Ga", 0.5, 0.5, 0.3931], ["Ga", 0.6667, 0.8333, 0.3931], ["Ga", 0.5, 0.0, 0.3931], ["Ga", 0.6667, 0.3333, 0.3931], ["Ga", 0.8333, 0.6667, 0.3931], ["Ga", 0.8333, 0.1667, 0.3931], ["N", 0.1667, 0.6667, 0.3789], ["N", 0.3333, 1.0, 0.3789], ["N", 0.1667, 0.1667, 0.3789], ["N", 0.3333, 0.5, 0.3789], ["N", 0.5, 0.8333, 0.3789], ["N", 0.5, 0.3333, 0.3789], ["N", 0.6667, 0.6667, 0.3789], ["N", 0.8333, 1.0, 0.3789], ["N", 0.6667, 0.1667, 0.3789], ["N", 0.8333, 0.5, 0.3789], ["N", 0.0, 0.8333, 0.3789], ["N", 1.0, 0.3333, 0.3789], ["H", 0.3333, 1.0, 0.3562], ["H", 0.1667, 0.1667, 0.3562], ["H", 0.3333, 0.5, 0.3562], ["H", 0.5, 0.8333, 0.3562], ["H", 0.6667, 0.6667, 0.3562], ["H", 0.6667, 0.1667, 0.3562], ["H", 0.8333, 0.5, 0.3562], ["H", 0.0, 0.8333, 0.3562], ["H", 1.0, 0.3333, 0.3562], ["Ga", 0.0039, 0.4979, 0.9987], ["Ga", 0.1694, 0.8334, 0.0036], ["Ga", 0.9991, 0.9987, 0.9998], ["Ga", 0.1652, 0.3251, 0.0002], ["Ga", 0.3325, 0.668, 0.0011], ["Ga", 0.3321, 0.161, 0.9988], ["Ga", 0.4977, 0.4985, 0.9992], ["Ga", 0.6643, 0.8307, 0.9985], ["Ga", 0.5016, 0.9996, 0.0004], ["Ga", 0.6701, 0.3341, 0.0009], ["Ga", 0.8303, 0.6626, 0.0034], ["Ga", 0.8351, 0.1661, 0.9991], ["N", 0.1658, 0.6634, 0.0152], ["N", 0.3373, 0.0005, 0.0156], ["N", 0.1665, 0.1605, 0.0148], ["N", 0.3321, 0.4981, 0.0132], ["N", 0.5014, 0.8329, 0.0146], ["N", 0.5004, 0.3335, 0.0132], ["N", 0.6618, 0.6644, 0.0144], ["N", 0.831, 0.9981, 0.0137], ["N", 0.6695, 0.1669, 0.0137], ["N", 0.8377, 0.4978, 0.0149], ["N", 0.999, 0.832, 0.0148], ["N", 0.0001, 0.3297, 0.0142], ["Ga", 0.1661, 0.6653, 0.0581], ["Ga", 0.3346, 0.0011, 0.0582], ["Ga", 0.1667, 0.1656, 0.0576], ["Ga", 0.3332, 0.4996, 0.0573], ["Ga", 0.5007, 0.8337, 0.0576], ["Ga", 0.4996, 0.3333, 0.0571], ["Ga", 0.665, 0.6667, 0.0578], ["Ga", 0.8328, 0.9999, 0.0572], ["Ga", 0.6674, 0.1666, 0.0575], ["Ga", 0.8346, 0.4993, 0.0579], ["Ga", 0.0, 0.834, 0.0581], ["Ga", 0.9998, 0.3328, 0.0574], ["N", 0.0, 0.5, 0.072], ["N", 0.1667, 0.8333, 0.072], ["N", 0.0, 0.0, 0.072], ["N", 0.1667, 0.3333, 0.072], ["N", 0.3333, 0.6667, 0.072], ["N", 0.3333, 0.1667, 0.072], ["N", 0.5, 0.5, 0.072], ["N", 0.6667, 0.8333, 0.072], ["N", 0.5, 0.0, 0.072], ["N", 0.6667, 0.3333, 0.072], ["N", 0.8333, 0.6667, 0.072], ["N", 0.8333, 0.1667, 0.072], ["Ga", 0.0, 0.5, 0.1156], ["Ga", 0.1667, 0.8333, 0.1156], ["Ga", 0.0, 0.0, 0.1156], ["Ga", 0.1667, 0.3333, 0.1156], ["Ga", 0.3333, 0.6667, 0.1156], ["Ga", 0.3333, 0.1667, 0.1156], ["Ga", 0.5, 0.5, 0.1156], ["Ga", 0.6667, 0.8333, 0.1156], ["Ga", 0.5, 0.0, 0.1156], ["Ga", 0.6667, 0.3333, 0.1156], ["Ga", 0.8333, 0.6667, 0.1156], ["Ga", 0.8333, 0.1667, 0.1156], ["N", 0.1667, 0.6667, 0.1298], ["N", 0.3333, 1.0, 0.1298], ["N", 0.1667, 0.1667, 0.1298], ["N", 0.3333, 0.5, 0.1298], ["N", 0.5, 0.8333, 0.1298], ["N", 0.5, 0.3333, 0.1298], ["N", 0.6667, 0.6667, 0.1298], ["N", 0.8333, 1.0, 0.1298], ["N", 0.6667, 0.1667, 0.1298], ["N", 0.8333, 0.5, 0.1298], ["N", 0.0, 0.8333, 0.1298], ["N", 1.0, 0.3333, 0.1298], ["Ga", 0.1667, 0.6667, 0.1734], ["Ga", 0.3333, 1.0, 0.1734], ["Ga", 0.1667, 0.1667, 0.1734], ["Ga", 0.3333, 0.5, 0.1734], ["Ga", 0.5, 0.8333, 0.1734], ["Ga", 0.5, 0.3333, 0.1734], ["Ga", 0.6667, 0.6667, 0.1734], ["Ga", 0.8333, 1.0, 0.1734], ["Ga", 0.6667, 0.1667, 0.1734], ["Ga", 0.8333, 0.5, 0.1734], ["Ga", 0.0, 0.8333, 0.1734], ["Ga", 1.0, 0.3333, 0.1734], ["N", 0.0, 0.5, 0.1876], ["N", 0.1667, 0.8333, 0.1876], ["N", 0.0, 0.0, 0.1876], ["N", 0.1667, 0.3333, 0.1876], ["N", 0.3333, 0.6667, 0.1876], ["N", 0.3333, 0.1667, 0.1876], ["N", 0.5, 0.5, 0.1876], ["N", 0.6667, 0.8333, 0.1876], ["N", 0.5, 0.0, 0.1876], ["N", 0.6667, 0.3333, 0.1876], ["N", 0.8333, 0.6667, 0.1876], ["N", 0.8333, 0.1667, 0.1876], ["Ga", 0.0, 0.5, 0.2311], ["Ga", 0.1667, 0.8333, 0.2311], ["Ga", 0.0, 0.0, 0.2311], ["Ga", 0.1667, 0.3333, 0.2311], ["Ga", 0.3333, 0.6667, 0.2311], ["Ga", 0.3333, 0.1667, 0.2311], ["Ga", 0.5, 0.5, 0.2311], ["Ga", 0.6667, 0.8333, 0.2311], ["Ga", 0.5, 0.0, 0.2311], ["Ga", 0.6667, 0.3333, 0.2311], ["Ga", 0.8333, 0.6667, 0.2311], ["Ga", 0.8333, 0.1667, 0.2311], ["N", 0.1667, 0.6667, 0.2454], ["N", 0.3333, 1.0, 0.2454], ["N", 0.1667, 0.1667, 0.2454], ["N", 0.3333, 0.5, 0.2454], ["N", 0.5, 0.8333, 0.2454], ["N", 0.5, 0.3333, 0.2454], ["N", 0.6667, 0.6667, 0.2454], ["N", 0.8333, 1.0, 0.2454], ["N", 0.6667, 0.1667, 0.2454], ["N", 0.8333, 0.5, 0.2454], ["N", 0.0, 0.8333, 0.2454], ["N", 1.0, 0.3333, 0.2454], ["H", 0.3333, 1.0, 0.2681], ["H", 0.1667, 0.1667, 0.2681], ["H", 0.3333, 0.5, 0.2681], ["H", 0.5, 0.8333, 0.2681], ["H", 0.6667, 0.6667, 0.2681], ["H", 0.6667, 0.1667, 0.2681], ["H", 0.8333, 0.5, 0.2681], ["H", 0.0, 0.8333, 0.2681], ["H", 1.0, 0.3333, 0.2681], ["O", 0.894, 0.3454, 0.9034], ["Hf", 0.332, 0.8595, 0.9359], ["O", 0.4452, 0.6351, 0.8308], ["Hf", 0.8368, 0.9131, 0.813], ["O", 0.9462, 0.9604, 0.7233], ["O", 0.4956, 0.5026, 0.9548], ["O", 0.6623, 0.7808, 0.7755], ["Hf", 0.9622, 0.129, 0.697], ["O", 0.47, 0.3122, 0.7154], ["O", 0.1112, 0.2025, 0.7774], ["Sm", 0.9873, 0.8247, 0.69], ["O", 0.9943, 0.1161, 0.8336], ["O", 0.6647, 0.6743, 0.7194], ["O", 0.6816, 0.9978, 0.9025], ["O", 0.5029, 0.0017, 0.9594], ["O", 0.3207, 0.4923, 0.7147], ["O", 0.2254, 0.9968, 0.8226], ["Hf", 0.7262, 0.4687, 0.8091], ["O", 0.4959, 0.5033, 0.6682], ["Hf", 0.3394, 0.0314, 0.6863], ["Hf", 0.1535, 0.5087, 0.6885], ["Hf", 0.0082, 0.0441, 0.8743], ["O", 0.6399, 0.822, 0.666], ["O", 0.5114, 0.4008, 0.8177], ["O", 0.8517, 0.1604, 0.6645], ["Sm", 0.7526, 0.6872, 0.8684], ["O", 0.4251, 0.0202, 0.9057], ["Sm", 0.9893, 0.555, 0.8828], ["Hf", 0.1195, 0.0462, 0.751], ["O", 0.39, 0.7558, 0.9056], ["Hf", 0.8172, 0.9845, 0.9341], ["Hf", 0.6635, 0.4869, 0.9363], ["O", 0.782, 0.0727, 0.7221], ["O", 0.7598, 0.3544, 0.7272], ["O", 0.3139, 0.1388, 0.7705], ["Sm", 0.9877, 0.7975, 0.9364], ["Hf", 0.7861, 0.6968, 0.7564], ["O", 0.7333, 0.303, 0.7971], ["O", 0.9539, 0.8654, 0.8461], ["O", 0.8414, 0.1633, 0.956], ["O", 0.1098, 0.4634, 0.8347], ["O", 0.4866, 0.0203, 0.6629], ["Sm", 0.0477, 0.7718, 0.8128], ["O", 0.999, 0.1553, 0.9082], ["O", 0.8052, 0.0502, 0.7894], ["O", 0.0233, 0.4797, 0.9587], ["Sm", 0.6885, 0.4903, 0.6965], ["O", 0.0122, 0.5085, 0.6637], ["O", 0.8999, 0.5898, 0.7799], ["O", 0.0263, 0.3364, 0.7151], ["Sm", 0.6353, 0.1736, 0.9242], ["O", 0.496, 0.806, 0.728], ["Hf", 0.9447, 0.4987, 0.7446], ["O", 0.5355, 0.3374, 0.9091], ["O", 0.8244, 0.5974, 0.9061], ["O", 0.5305, 0.0032, 0.7704], ["O", 0.328, 0.1491, 0.9589], ["Sm", 0.2799, 0.9371, 0.8677], ["O", 0.1463, 0.7143, 0.8489], ["O", 0.4202, 0.8525, 0.848], ["Hf", 0.4155, 0.613, 0.9289], ["O", 0.7157, 0.8739, 0.8481], ["Sm", 0.6837, 0.1685, 0.6911], ["O", 0.5666, 0.6723, 0.8953], ["O", 0.323, 0.1786, 0.6637], ["O", 0.1764, 0.8336, 0.9631], ["O", 0.6807, 0.3448, 0.9595], ["Sm", 0.5403, 0.223, 0.7576], ["Sm", 0.9341, 0.276, 0.8109], ["O", 0.1857, 0.8646, 0.6648], ["O", 0.6384, 0.5027, 0.7676], ["O", 0.1681, 0.2085, 0.7203], ["O", 0.1674, 0.337, 0.666], ["Hf", 0.2695, 0.6568, 0.8269], ["O", 0.8225, 0.6569, 0.6632], ["O", 0.8443, 0.5447, 0.8451], ["O", 0.3452, 0.6939, 0.9601], ["O", 0.03, 0.4083, 0.7708], ["O", 0.1933, 0.9429, 0.7231], ["O", 0.1555, 0.2943, 0.9604], ["O", 0.3378, 0.484, 0.7772], ["Hf", 0.1738, 0.3716, 0.7509], ["O", 0.8094, 0.6434, 0.9632], ["O", 0.2273, 0.7301, 0.7903], ["O", 0.6628, 0.8324, 0.9571], ["Hf", 0.3366, 0.3376, 0.6915], ["O", 0.1475, 0.785, 0.9057], ["Sm", 0.3247, 0.8416, 0.7473], ["Hf", 0.0306, 0.3371, 0.9335], ["Hf", 0.5164, 0.6917, 0.6954], ["O", 0.7432, 0.6779, 0.8129], ["O", 0.9682, 0.9732, 0.9592], ["Hf", 0.6645, 0.9537, 0.7558], ["O", 0.6708, 0.3311, 0.6637], ["O", 0.9998, 0.0149, 0.6656], ["O", 0.2425, 0.4529, 0.9142], ["O", 0.3358, 0.6539, 0.6674], ["O", 0.9657, 0.8834, 0.7785], ["O", 0.2067, 0.1116, 0.8793], ["O", 0.8778, 0.8798, 0.9022], ["Hf", 0.554, 0.84, 0.8758], ["Hf", 0.5183, 0.5757, 0.7982], ["O", 0.1362, 0.6162, 0.7245], ["Sm", 0.2646, 0.2042, 0.8155], ["Sm", 0.2976, 0.2553, 0.9239], ["O", 0.8911, 0.6454, 0.7253], ["O", 0.4749, 0.0648, 0.7192]]}, "definitions": "The barrier for holes is the channel's valence edge less the insulator's, and that for electrons is the insulator's conduction edge less the channel's. By our own rule, the glass's valence edge passes over one filled level for every 20 anions, which in oxides usually puts it 0.2 to 0.7 eV under the highest, and with nitrogen can put it further. Its conduction edge passes over up to as many empty levels that are spread over fewer than ten atoms.", "notes_on_the_results": {"known_limit": "Against 12 measured cases on GaN and SiC, ten of this method's conduction edges were within about 0.8 eV, as often high as low. MgO's was about 3 eV too low, and that of an oxide of Al and Ti 1.5 eV too high. So a change in the barrier for electrons between insulators was no better than predicting none. Where our DFT code holds a lanthanide's 4f shell in the core, it uses pslibrary's PAW files with an added f projector. That projector was set by agreement with VASP, so a repeat in VASP isn't wholly independent. "}, "run_times": ["r²SCAN and HSE06 on the channel's crystal in our DFT code (4 atoms): 11 s on 16 vCPUs (Intel Xeon).", "melt, quench and vibrations of the glass with PET-MAD, 6 runs (98 atoms): 1,818 to 1,900 s each on 4 vCPUs (AMD EPYC).", "r²SCAN relaxation of the glass in our DFT code, 6 runs (98 atoms): 141 to 737 s each on 16 vCPUs (AMD EPYC, Intel Xeon).", "levels of the glass in our DFT code, once with HSE06 and twice with dielectric-dependent PBE0, 6 runs (98 atoms): 332 to 904 s each on 16 vCPUs (AMD EPYC, Intel Xeon).", "melt and quench of the insulator on the channel with PET-MAD, 10 runs (275 atoms): 1,096 to 1,987 s each on 16 vCPUs (AMD EPYC).", "r²SCAN relaxation of the stack in our DFT code, 10 runs (365 atoms): 482 to 987 s each on 16 vCPUs (AMD EPYC, Intel Xeon)."]}